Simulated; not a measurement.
{"series": "Core levels of the products of the adsorption of the β-diketones on hydroxylated monoclinic ZrO₂(-111), with 4.5 bridging OH per nm²", "what_changes": "the end groups", "about": "These values are gathered from the members' own records, and the series may have further members that aren't given here. A pair of members is compared in the methods that have both. The methods disagree on it if two put it in opposite orders, each by more than any stated margin, and it's otherwise too close to tell if one is within that margin. Signs are counted likewise. A percentage is null where the mean size is within the margin. Agreement between methods doesn't show that they're right.", "quantities": [{"quantity": "O 1s binding energy from the clean face's vacuum level, in eV", "methods_and_checks": ["Plane-wave PAW DFT in VASP 6.6.1, as the difference of total energies with and without a core hole, corrected on a surface for the hole's periodic images. Each functional takes the same structure, which r²SCAN+rVV10 in our DFT code relaxed, mostly from a learned potential's proposal. Each element's binding energies are tied to one measured line, so the functionals' agreement on their size shows little, and it's their changes between members that test them. The runs have a frozen core, and on our test molecules r²SCAN's 2p shifts of Al, Si, P and S were on average 6 to 7% larger than all-electron PySCF's, by up to 0.6 eV, and some metals' were off by as large a share or more. A small shift whose initial- and final-state parts nearly cancel can be off by a larger one. A member with unlike atoms of an element gives the sort that its note names. Unless the quantity names an element, that atom can be of another element from one member to the next, as the one that binds comes first. Outside metals each face has its own zero, its vacuum level, so a change of binding energy between faces includes that of their potentials, and spectra wouldn't show it as it stands. Members can differ in their site and coverage, and their own records have the known errors."], "members": [{"member": "Hacac", "note": "1s of O in C5H7O2, bonded to C, and to 2 Zr of the surface; its sort is unchecked against measurements", "r²SCAN": 536.46, "HSE06": 536.41, "PBEsol": 536.52}, {"member": "Hhfac", "note": "1s of O in C5HF6O2, bonded to C, and to Zr of the surface; its own record has a doubt; its sort is unchecked against measurements. Its energy was slow to settle, probably as electrons drifted into a level that the hole pulls down, so every functional's value may include some or all of that transfer.", "r²SCAN": 536.98, "HSE06": 536.97, "PBEsol": 536.97}, {"member": "Hthd", "note": "1s of O in C11H19O2, bonded to C, and to Zr of the surface; its sort is unchecked against measurements", "r²SCAN": 536.3, "HSE06": 536.24, "PBEsol": 536.39}], "agreement": {"margin": 0.1, "all methods": {"on_each_member's_sign": {"agree": 3, "disagree": 0}, "on_each_pair's_order": {"agree": 3, "disagree": 0}}, "HSE06 against r²SCAN": {"on_each_member's_sign": {"agree": 3, "disagree": 0}, "on_each_pair's_order": {"agree": 3, "disagree": 0}, "mean_difference": -0.04, "mean_absolute_difference_as_percent_of_the_mean_size": 0.0, "mean_absolute_difference_in_changes_between_members_as_percent_of_their_mean_size": 7.4}, "PBEsol against r²SCAN": {"on_each_member's_sign": {"agree": 3, "disagree": 0}, "on_each_pair's_order": {"agree": 3, "disagree": 0}, "mean_difference": 0.0467, "mean_absolute_difference_as_percent_of_the_mean_size": 0.0, "mean_absolute_difference_in_changes_between_members_as_percent_of_their_mean_size": 14.7}}}, {"quantity": "shift of the named atom's line from the free molecule's, in eV", "methods_and_checks": ["Plane-wave PAW DFT in VASP 6.6.1, as the difference of total energies with and without a core hole, corrected on a surface for the hole's periodic images. Each functional takes the same structure, which r²SCAN+rVV10 in our DFT code relaxed, mostly from a learned potential's proposal. Each element's binding energies are tied to one measured line, so the functionals' agreement on their size shows little, and it's their changes between members that test them. The runs have a frozen core, and on our test molecules r²SCAN's 2p shifts of Al, Si, P and S were on average 6 to 7% larger than all-electron PySCF's, by up to 0.6 eV, and some metals' were off by as large a share or more. A small shift whose initial- and final-state parts nearly cancel can be off by a larger one. A member with unlike atoms of an element gives the sort that its note names. Unless the quantity names an element, that atom can be of another element from one member to the next, as the one that binds comes first. Outside metals each face has its own zero, its vacuum level, so a change of binding energy between faces includes that of their potentials, and spectra wouldn't show it as it stands. Members can differ in their site and coverage, and their own records have the known errors."], "members": [{"member": "Hacac", "note": "1s of O in C5H7O2, bonded to C, and to 2 Zr of the surface; counted from free Hacac's O bonded to C; its sort is unchecked against measurements", "r²SCAN": -0.76, "HSE06": -0.77, "PBEsol": -0.81}, {"member": "Hhfac", "note": "1s of O in C5HF6O2, bonded to C, and to Zr of the surface; counted from free Hhfac's O bonded to C; its own record has a doubt; its sort is unchecked against measurements. Its energy was slow to settle, probably as electrons drifted into a level that the hole pulls down, so every functional's value may include some or all of that transfer.", "r²SCAN": -1.92, "HSE06": -1.94, "PBEsol": -1.97}, {"member": "Hthd", "note": "1s of O in C11H19O2, bonded to C, and to Zr of the surface; counted from free Hthd's O bonded to C; its sort is unchecked against measurements", "r²SCAN": -0.66, "HSE06": -0.69, "PBEsol": -0.69}], "agreement": {"margin": 0.1, "all methods": {"on_each_member's_sign": {"agree": 3, "disagree": 0}, "on_each_pair's_order": {"agree": 2, "disagree": 0, "too_close_to_tell": 1}}, "HSE06 against r²SCAN": {"on_each_member's_sign": {"agree": 3, "disagree": 0}, "on_each_pair's_order": {"agree": 2, "disagree": 0, "too_close_to_tell": 1}, "mean_difference": -0.02, "mean_absolute_difference_as_percent_of_the_mean_size": 1.8, "mean_absolute_difference_in_changes_between_members_as_percent_of_their_mean_size": 1.6}, "PBEsol against r²SCAN": {"on_each_member's_sign": {"agree": 3, "disagree": 0}, "on_each_pair's_order": {"agree": 2, "disagree": 0, "too_close_to_tell": 1}, "mean_difference": -0.0433, "mean_absolute_difference_as_percent_of_the_mean_size": 3.9, "mean_absolute_difference_in_changes_between_members_as_percent_of_their_mean_size": 1.6}}}, {"quantity": "C 1s binding energy from the clean face's vacuum level, in eV", "methods_and_checks": ["Plane-wave PAW DFT in VASP 6.6.1, as the difference of total energies with and without a core hole, corrected on a surface for the hole's periodic images. Each functional takes the same structure, which r²SCAN+rVV10 in our DFT code relaxed, mostly from a learned potential's proposal. Each element's binding energies are tied to one measured line, so the functionals' agreement on their size shows little, and it's their changes between members that test them. The runs have a frozen core, and on our test molecules r²SCAN's 2p shifts of Al, Si, P and S were on average 6 to 7% larger than all-electron PySCF's, by up to 0.6 eV, and some metals' were off by as large a share or more. A small shift whose initial- and final-state parts nearly cancel can be off by a larger one. A member with unlike atoms of an element gives the sort that its note names. Unless the quantity names an element, that atom can be of another element from one member to the next, as the one that binds comes first. Outside metals each face has its own zero, its vacuum level, so a change of binding energy between faces includes that of their potentials, and spectra wouldn't show it as it stands. Members can differ in their site and coverage, and their own records have the known errors."], "members": [{"member": "Hacac", "note": "1s of C in C5H7O2, bonded to O and 2 C; its own record has a doubt; its sort is unchecked against measurements. Its energy was slow to settle, probably as electrons drifted into a level that the hole pulls down, so every functional's value may include some or all of that transfer.", "r²SCAN": 291.71, "HSE06": 291.95, "PBEsol": 291.64}, {"member": "Hhfac", "note": "1s of C in C5HF6O2, bonded to O and 2 C; its own record has a doubt; its sort is unchecked against measurements. Its energy was slow to settle, probably as electrons drifted into a level that the hole pulls down, so every functional's value may include some or all of that transfer. Its values, but for PBEsol's, are from a second start, which stops sooner, with less transfer of electrons, and where a transfer is real the first may be the better.", "HSE06": 293.03, "PBEsol": 292.54}, {"member": "Hthd", "note": "1s of C in C11H19O2, bonded to O and 2 C; its own record has a doubt; its sort is unchecked against measurements. Its energy was slow to settle, probably as electrons drifted into a level that the hole pulls down, so every functional's value may include some or all of that transfer.", "HSE06": 291.7, "PBEsol": 291.45}]}, {"quantity": "shift from the substrate's own line, of a surface atom that the species has changed, in eV", "methods_and_checks": ["Plane-wave PAW DFT in VASP 6.6.1, as the difference of total energies with and without a core hole, corrected on a surface for the hole's periodic images. Each functional takes the same structure, which r²SCAN+rVV10 in our DFT code relaxed, mostly from a learned potential's proposal. Each element's binding energies are tied to one measured line, so the functionals' agreement on their size shows little, and it's their changes between members that test them. The runs have a frozen core, and on our test molecules r²SCAN's 2p shifts of Al, Si, P and S were on average 6 to 7% larger than all-electron PySCF's, by up to 0.6 eV, and some metals' were off by as large a share or more. A small shift whose initial- and final-state parts nearly cancel can be off by a larger one. A member with unlike atoms of an element gives the sort that its note names. Unless the quantity names an element, that atom can be of another element from one member to the next, as the one that binds comes first. Outside metals each face has its own zero, its vacuum level, so a change of binding energy between faces includes that of their potentials, and spectra wouldn't show it as it stands. Members can differ in their site and coverage, and their own records have the known errors."], "members": [{"member": "Hacac", "note": "3d5/2 of surface Zr bonded to 6 O, and to 2 O of the species; its sort is unchecked against measurements", "r²SCAN": 0.45, "HSE06": 0.5, "PBEsol": 0.42}, {"member": "Hhfac", "note": "3d5/2 of surface Zr bonded to 6 O, and to O of the species; its sort is unchecked against measurements", "r²SCAN": 0.09, "HSE06": 0.11, "PBEsol": 0.09}, {"member": "Hthd", "note": "3d5/2 of surface Zr bonded to 6 O, and to O of the species; its sort is unchecked against measurements", "r²SCAN": 0.01, "HSE06": 0.03, "PBEsol": 0.02}], "agreement": {"margin": 0.1, "all methods": {"on_each_member's_sign": {"agree": 1, "disagree": 0, "too_close_to_tell": 2}, "on_each_pair's_order": {"agree": 2, "disagree": 0, "too_close_to_tell": 1}}, "HSE06 against r²SCAN": {"on_each_member's_sign": {"agree": 1, "disagree": 0, "too_close_to_tell": 2}, "on_each_pair's_order": {"agree": 2, "disagree": 0, "too_close_to_tell": 1}, "mean_difference": 0.03, "mean_absolute_difference_as_percent_of_the_mean_size": 16.4, "mean_absolute_difference_in_changes_between_members_as_percent_of_their_mean_size": 6.8}, "PBEsol against r²SCAN": {"on_each_member's_sign": {"agree": 1, "disagree": 0, "too_close_to_tell": 2}, "on_each_pair's_order": {"agree": 2, "disagree": 0, "too_close_to_tell": 1}, "mean_difference": -0.00667, "mean_absolute_difference_as_percent_of_the_mean_size": 7.3, "mean_absolute_difference_in_changes_between_members_as_percent_of_their_mean_size": 9.1}}}]}